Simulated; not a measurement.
{"formula": "C4H2N3O4Rb", "space_group": "P2_1/c", "property": "phonon spectrum", "method": {"name": "harmonic phonons by finite displacements in r²SCAN+rVV10", "program": "The DFT code for the forces and phonopy 4.13 for the interpolation, with our own scripts for the force constants and sums", "known_error": "In our tests of r²SCAN on insulators without moments, the highest optical frequency at Γ, without any longitudinal shift, was typically 1.3% from the measured one (91 crystals) and the entropy at 298 K 1.2% (62), with nine in ten within about 6 and 4%, but one soft polar mode was 30% too low."}, "notes": ["The force constants are from frozen waves at 8 distinct wavevectors, on a superlattice that is at least 14 Å across.", "The LO–TO splitting is from Born charges and ε∞ found by perturbation theory with r²SCAN.", "The optical frequencies at Γ are without the shift of the longitudinal modes.", "The sums over the modes are given whether or not the crystal survives to each temperature, and leave out anharmonicity and thermal expansion.", "An instability between the calculated wavevectors could be missed, as could a weak one to a uniform strain.", "The Debye temperature is that of a Debye spectrum with the same mean frequency, and can lie far from the usual one, which rests on the sound waves.", "The dispersion's lines are in the reciprocal axes of the conventional cell, and run from Γ up to the wave that doubles the primitive cell. A point with * is interpolated, which is least sure for the lowest branches, and can make a real mode imaginary. At ζ = 0 the longitudinal modes have their shift for that direction. Only the lowest and the highest modes are listed, and … stands for the rest.", "Wavevectors q are in the reciprocal axes of the conventional cell.", "The remaining notes are on the crystal's structure and ground state.", "The gap in r²SCAN+rVV10 is typically 20 to 30% too narrow, by our tests."], "caution": "Some of these results are doubtful; see the notes after them.", "structure": {"cell": {"a": 8.344, "b": 10.275, "c": 7.372, "beta": 96.53}, "sites": [["Rb", "4e", 0.1526, 0.1523, 0.4086], ["C", "4e", 0.1754, 0.5053, 0.4283], ["C", "4e", 0.2247, 0.6401, 0.4758], ["C", "4e", 0.3556, 0.6883, 0.5898], ["C", "4e", 0.4894, 0.6282, 0.7129], ["O", "4e", 0.0716, 0.02, 0.8031], ["O", "4e", 0.2485, 0.087, 0.03], ["O", "4e", 0.4055, 0.2, 0.7104], ["O", "4e", 0.4808, 0.5043, 0.7309], ["N", "4e", 0.1371, 0.7423, 0.4027], ["N", "4e", 0.206, 0.6499, 0.9659], ["N", "4e", 0.3376, 0.6821, 0.0767], ["H", "4e", 0.3464, 0.0516, 0.1167], ["H", "4e", 0.408, 0.6096, 0.1449]], "relaxed_in": "r²SCAN+rVV10", "starting_structure": "a measured one from the Crystallography Open Database"}, "values": {"has_imaginary_modes": null, "highest_frequency_cm-1": 3064, "optical_frequencies_at_gamma_cm-1": [44, 45, 48, 52, 54, 65, 66, 66, 69, 72, 78, 88, 89, 92, 94, 97, 98, 98, 101, 103, 105, 110, 113, 115, 117, 123, 124, 125, 130, 131, 135, 135, 138, 141, 142, 152, 153, 169, 174, 178, 180, 214, 221, 246, 252, 253, 253, 260, 266, 270, 275, 281, 281, 292, 294, 298, 302, 406, 408, 410, 413, 413, 414, 437, 438, 529, 529, 530, 531, 612, 612, 618, 618, 659, 660, 662, 664, 710, 712, 713, 715, 764, 764, 765, 765, 782, 782, 790, 790, 823, 824, 826, 827, 837, 839, 839, 840, 973, 974, 979, 981, 1018, 1020, 1020, 1022, 1115, 1117, 1120, 1125, 1127, 1128, 1128, 1132, 1139, 1140, 1142, 1144, 1231, 1231, 1232, 1232, 1256, 1258, 1260, 1262, 1314, 1315, 1322, 1323, 1365, 1367, 1370, 1370, 1392, 1394, 1402, 1404, 1498, 1499, 1505, 1507, 1533, 1539, 1539, 1545, 1580, 1582, 1583, 1585, 1641, 1646, 1648, 1680, 1740, 1740, 1741, 1743, 2310, 2312, 2313, 2322, 3017, 3017, 3032, 3044], "highest_longitudinal_frequency_at_gamma_cm-1": 3064, "frequencies_at_zone_boundary_cm-1": {"q = (0, 1/2, 0)": [23, 23, 51, 51, 62, 62, 65, 65, 69, 69, 75, 75, 78, 78, 82, 82, 85, 85, 94, 94, 97, 97, 103, 103, 106, 106, 111, 111, 124, 124, 130, 130, 136, 136, 137, 137, 142, 142, 152, 152, 172, 172, 179, 179, 217, 217, 249, 249, 252, 252, 264, 264, 273, 273, 277, 277, 296, 296, 301, 301, 408, 408, 410, 410, 425, 425, 426, 426, 530, 530, 530, 530, 615, 615, 616, 616, 661, 661, 662, 662, 711, 711, 714, 714, 765, 765, 766, 766, 782, 782, 790, 790, 824, 824, 826, 826, 839, 839, 840, 840, 974, 974, 980, 980, 1020, 1020, 1022, 1022, 1117, 1117, 1123, 1123, 1128, 1128, 1130, 1130, 1140, 1140, 1141, 1141, 1231, 1231, 1232, 1232, 1258, 1258, 1262, 1262, 1315, 1315, 1323, 1323, 1369, 1369, 1374, 1374, 1396, 1396, 1400, 1400, 1501, 1501, 1503, 1503, 1537, 1537, 1555, 1555, 1582, 1582, 1584, 1584, 1647, 1647, 1673, 1673, 1740, 1740, 1742, 1742, 2310, 2310, 2318, 2318, 3024, 3024, 3050, 3050], "q = (1/2, 0, 1/2)": [25, 25, 32, 32, 39, 39, 54, 54, 66, 66, 66, 66, 82, 82, 87, 87, 92, 92, 97, 97, 104, 104, 108, 108, 115, 115, 117, 117, 119, 119, 127, 127, 132, 132, 135, 135, 140, 140, 145, 145, 172, 172, 180, 180, 234, 234, 241, 241, 258, 258, 263, 263, 274, 274, 281, 281, 292, 292, 301, 301, 407, 407, 411, 411, 414, 414, 438, 438, 528, 528, 532, 532, 611, 611, 618, 618, 658, 658, 664, 664, 713, 713, 714, 714, 764, 764, 766, 766, 786, 786, 789, 789, 822, 822, 828, 828, 838, 838, 841, 841, 975, 975, 982, 982, 1018, 1018, 1022, 1022, 1117, 1117, 1123, 1123, 1128, 1128, 1131, 1131, 1140, 1140, 1143, 1143, 1231, 1231, 1232, 1232, 1258, 1258, 1261, 1261, 1317, 1317, 1318, 1318, 1366, 1366, 1370, 1370, 1393, 1393, 1403, 1403, 1499, 1499, 1505, 1505, 1537, 1537, 1542, 1542, 1581, 1581, 1584, 1584, 1645, 1645, 1660, 1660, 1736, 1736, 1752, 1752, 2296, 2296, 2340, 2340, 3017, 3017, 3038, 3038], "q = (1/2, 1/2, 1/2)": [35, 35, 52, 52, 57, 57, 59, 59, 71, 71, 72, 72, 80, 80, 81, 81, 87, 87, 90, 90, 101, 101, 103, 103, 113, 113, 115, 115, 122, 122, 127, 127, 133, 133, 134, 134, 141, 141, 143, 143, 172, 172, 180, 180, 234, 234, 240, 240, 257, 257, 263, 263, 275, 275, 276, 276, 294, 294, 301, 301, 408, 408, 410, 410, 425, 425, 426, 426, 529, 529, 532, 532, 613, 613, 616, 616, 659, 659, 663, 663, 713, 713, 714, 714, 765, 765, 766, 766, 786, 786, 788, 788, 822, 822, 828, 828, 839, 839, 841, 841, 976, 976, 981, 981, 1020, 1020, 1021, 1021, 1117, 1117, 1123, 1123, 1129, 1129, 1130, 1130, 1141, 1141, 1141, 1141, 1231, 1231, 1232, 1232, 1258, 1258, 1260, 1260, 1317, 1317, 1317, 1317, 1368, 1368, 1370, 1370, 1397, 1397, 1398, 1398, 1502, 1502, 1502, 1502, 1543, 1543, 1543, 1543, 1582, 1582, 1583, 1583, 1649, 1649, 1656, 1656, 1735, 1735, 1752, 1752, 2296, 2296, 2339, 2339, 3024, 3024, 3034, 3034], "q = (1/2, 0, 0)": [39, 44, 45, 49, 57, 59, 63, 64, 65, 65, 66, 70, 75, 78, 78, 81, 82, 89, 93, 94, 101, 105, 108, 110, 111, 114, 114, 120, 123, 125, 127, 127, 128, 130, 136, 136, 137, 140, 151, 152, 170, 173, 179, 181, 214, 222, 246, 252, 254, 254, 259, 268, 271, 273, 280, 282, 291, 295, 298, 305, 406, 407, 412, 414, 415, 415, 436, 439, 527, 531, 531, 532, 609, 612, 617, 619, 657, 661, 661, 666, 712, 712, 714, 715, 764, 765, 765, 766, 785, 786, 787, 787, 822, 822, 827, 828, 839, 839, 841, 841, 973, 974, 979, 981, 1018, 1020, 1021, 1022, 1116, 1120, 1120, 1125, 1127, 1128, 1128, 1132, 1139, 1140, 1142, 1144, 1231, 1231, 1232, 1232, 1257, 1258, 1260, 1264, 1312, 1316, 1321, 1322, 1364, 1368, 1369, 1371, 1392, 1394, 1403, 1403, 1498, 1499, 1504, 1507, 1536, 1536, 1541, 1550, 1582, 1582, 1584, 1585, 1644, 1645, 1650, 1689, 1735, 1741, 1743, 1757, 2303, 2311, 2322, 2367, 3017, 3018, 3031, 3054], "q = (1/2, 1/2, 0)": [42, 42, 52, 52, 59, 59, 60, 60, 64, 64, 68, 68, 72, 72, 81, 81, 87, 87, 92, 92, 103, 103, 108, 108, 114, 114, 116, 116, 123, 123, 129, 129, 132, 132, 133, 133, 142, 142, 152, 152, 171, 171, 181, 181, 218, 218, 250, 250, 254, 254, 264, 264, 273, 273, 275, 275, 295, 295, 300, 300, 409, 409, 411, 411, 425, 425, 426, 426, 530, 530, 532, 532, 613, 613, 617, 617, 660, 660, 663, 663, 712, 712, 714, 714, 765, 765, 766, 766, 786, 786, 787, 787, 822, 822, 828, 828, 839, 839, 840, 840, 974, 974, 980, 980, 1020, 1020, 1021, 1021, 1117, 1117, 1122, 1122, 1128, 1128, 1130, 1130, 1141, 1141, 1142, 1142, 1231, 1231, 1233, 1233, 1258, 1258, 1262, 1262, 1314, 1314, 1321, 1321, 1369, 1369, 1371, 1371, 1396, 1396, 1399, 1399, 1501, 1501, 1503, 1503, 1539, 1539, 1547, 1547, 1582, 1582, 1584, 1584, 1642, 1642, 1672, 1672, 1737, 1737, 1750, 1750, 2306, 2306, 2340, 2340, 3026, 3026, 3036, 3036], "q = (0, 0, 1/2)": [43, 43, 49, 49, 59, 59, 61, 61, 69, 69, 72, 72, 77, 77, 83, 83, 83, 83, 91, 91, 100, 100, 110, 110, 114, 114, 119, 119, 122, 122, 124, 124, 132, 132, 133, 133, 141, 141, 146, 146, 172, 172, 178, 178, 233, 233, 242, 242, 256, 256, 262, 262, 271, 271, 280, 280, 292, 292, 302, 302, 406, 406, 413, 413, 414, 414, 438, 438, 529, 529, 532, 532, 611, 611, 618, 618, 659, 659, 664, 664, 712, 712, 714, 714, 764, 764, 766, 766, 782, 782, 790, 790, 824, 824, 826, 826, 839, 839, 841, 841, 976, 976, 982, 982, 1018, 1018, 1022, 1022, 1117, 1117, 1123, 1123, 1127, 1127, 1131, 1131, 1140, 1140, 1143, 1143, 1231, 1231, 1232, 1232, 1258, 1258, 1261, 1261, 1316, 1316, 1319, 1319, 1366, 1366, 1370, 1370, 1393, 1393, 1403, 1403, 1499, 1499, 1505, 1505, 1535, 1535, 1548, 1548, 1582, 1582, 1585, 1585, 1646, 1646, 1664, 1664, 1738, 1738, 1750, 1750, 2304, 2304, 2338, 2338, 3016, 3016, 3042, 3042], "q = (0, 1/2, 1/2)": [44, 44, 53, 53, 57, 57, 62, 62, 68, 68, 69, 69, 78, 78, 81, 81, 85, 85, 93, 93, 93, 93, 111, 111, 113, 113, 118, 118, 124, 124, 127, 127, 132, 132, 134, 134, 144, 144, 144, 144, 172, 172, 178, 178, 235, 235, 240, 240, 256, 256, 262, 262, 273, 273, 275, 275, 296, 296, 298, 298, 408, 408, 410, 410, 424, 424, 426, 426, 530, 530, 532, 532, 615, 615, 615, 615, 660, 660, 662, 662, 712, 712, 714, 714, 765, 765, 765, 765, 782, 782, 790, 790, 824, 824, 826, 826, 839, 839, 841, 841, 977, 977, 980, 980, 1020, 1020, 1022, 1022, 1117, 1117, 1123, 1123, 1128, 1128, 1129, 1129, 1140, 1140, 1141, 1141, 1231, 1231, 1232, 1232, 1258, 1258, 1260, 1260, 1317, 1317, 1317, 1317, 1369, 1369, 1370, 1370, 1397, 1397, 1398, 1398, 1502, 1502, 1502, 1502, 1540, 1540, 1546, 1546, 1583, 1583, 1583, 1583, 1655, 1655, 1656, 1656, 1740, 1740, 1747, 1747, 2305, 2305, 2331, 2331, 3022, 3022, 3039, 3039]}, "dispersion_cm-1": {"(ζ, 0, 0)": {"ζ = 0": [0, 0, 0, 44, 45, 48, 53, 54, 65, 66, 66, 69, 72, 80, 88, 89, 92, "…", 2369, 3017, 3017, 3032, 3057], "ζ = 1/4*": [22, 29, 42, 48, 49, 54, 56, 59, 62, 65, 68, 70, 71, 76, 80, "…", 2368, 3017, 3018, 3032, 3055], "ζ = 1/2": [39, 43, 45, 49, 57, 59, 63, 64, 65, 65, 66, 70, 75, 77, 78, "…", 2367, 3017, 3018, 3031, 3054]}, "(0, ζ, 0)": {"ζ = 0": [0, 0, 0, 44, 45, 48, 52, 54, 65, 66, 68, 69, 74, 79, 89, 89, 92, "…", 2322, 3017, 3032, 3044, 3054], "ζ = 1/4*": [11, 29, 36, 42, 52, 54, 57, 63, 65, 69, 69, 70, 74, 79, 83, "…", 2321, 3019, 3029, 3046, 3053], "ζ = 1/2": [23, 23, 51, 51, 62, 62, 65, 65, 69, 69, 75, 75, 78, 78, 82, 82, 85, 85, 94, 94, 97, 97, 103, 103, 106, 106, 111, 111, 124, 124, "…", 1742, 1742, 2310, 2310, 2318, 2318, 3024, 3024, 3050, 3050]}, "(0, 0, ζ)": {"ζ = 0": [0, 0, 0, 44, 45, 48, 54, 55, 65, 66, 66, 69, 72, 82, 88, 89, 94, "…", 2352, 3017, 3017, 3032, 3056], "ζ = 1/4*": [28, 29, 39, 46, 50, 54, 58, 59, 61, 65, 70, 71, 76, 76, 83, "…", 2348, 3016, 3017, 3035, 3051], "ζ = 1/2": [43, 43, 49, 49, 59, 59, 61, 61, 69, 69, 72, 72, 77, 77, 83, 83, 83, 83, 91, 91, 100, 100, 110, 110, 114, 114, 119, 119, 122, 122, "…", 1750, 1750, 2304, 2304, 2338, 2338, 3016, 3016, 3042, 3042]}}, "density_of_states": {"bin_width_cm-1": 200, "percent_of_modes": [26, 10, 7, 12, 7, 10, 11, 8, 5, 0, 0, 2, 0, 0, 0, 2]}, "mean_frequency_cm-1": 812, "mean_frequency_by_element_cm-1": {"Rb": 77, "C": 948, "O": 497, "N": 746, "H": 1637}, "debye_temperature_of_the_mean_frequency_K": 1558, "widest_gap_cm-1": 634, "branch_groups": [{"branches": 40, "range_cm-1": [0, 153], "kinetic_energy_percent": {"O": 40, "Rb": 30, "N": 17, "C": 13}}, {"branches": 4, "range_cm-1": [169, 181], "kinetic_energy_percent": {"O": 89}}, {"branches": 12, "range_cm-1": [214, 282], "kinetic_energy_percent": {"N": 40, "C": 32, "O": 26}}, {"branches": 4, "range_cm-1": [291, 306], "kinetic_energy_percent": {"O": 71, "N": 13, "C": 12}}, {"branches": 8, "range_cm-1": [406, 439], "kinetic_energy_percent": {"O": 68, "C": 19, "N": 12}}, {"branches": 4, "range_cm-1": [527, 533], "kinetic_energy_percent": {"O": 55, "N": 28, "C": 12}}, {"branches": 4, "range_cm-1": [609, 621], "kinetic_energy_percent": {"C": 44, "N": 27, "O": 27}}, {"branches": 4, "range_cm-1": [657, 666], "kinetic_energy_percent": {"C": 54, "N": 26, "O": 18}}, {"branches": 4, "range_cm-1": [710, 715], "kinetic_energy_percent": {"N": 80, "C": 18}}, {"branches": 4, "range_cm-1": [763, 766], "kinetic_energy_percent": {"O": 57, "C": 31}}, {"branches": 4, "range_cm-1": [782, 791], "kinetic_energy_percent": {"C": 81, "O": 11}}, {"branches": 4, "range_cm-1": [822, 828], "kinetic_energy_percent": {"C": 88}}, {"branches": 4, "range_cm-1": [837, 842], "kinetic_energy_percent": {"O": 64, "C": 28}}, {"branches": 4, "range_cm-1": [973, 984], "kinetic_energy_percent": {"H": 88, "N": 10}}, {"branches": 4, "range_cm-1": [1018, 1022], "kinetic_energy_percent": {"N": 77, "C": 13}}, {"branches": 8, "range_cm-1": [1115, 1132], "kinetic_energy_percent": {"H": 53, "N": 38}}, {"branches": 4, "range_cm-1": [1139, 1144], "kinetic_energy_percent": {"C": 45, "N": 26, "O": 24}}, {"branches": 4, "range_cm-1": [1231, 1233], "kinetic_energy_percent": {"N": 83}}, {"branches": 4, "range_cm-1": [1256, 1264], "kinetic_energy_percent": {"C": 51, "N": 27, "O": 19}}, {"branches": 4, "range_cm-1": [1312, 1324], "kinetic_energy_percent": {"C": 49, "O": 24, "N": 21}}, {"branches": 4, "range_cm-1": [1364, 1376], "kinetic_energy_percent": {"C": 64, "N": 14, "O": 14}}, {"branches": 4, "range_cm-1": [1392, 1404], "kinetic_energy_percent": {"C": 66, "H": 19, "N": 11}}, {"branches": 4, "range_cm-1": [1498, 1507], "kinetic_energy_percent": {"C": 67, "H": 21, "N": 11}}, {"branches": 4, "range_cm-1": [1533, 1564], "kinetic_energy_percent": {"H": 63, "C": 20, "O": 16}}, {"branches": 4, "range_cm-1": [1580, 1588], "kinetic_energy_percent": {"C": 44, "H": 34, "N": 20}}, {"branches": 4, "range_cm-1": [1641, 1695], "kinetic_energy_percent": {"C": 65, "O": 30}}, {"branches": 4, "range_cm-1": [1733, 1761], "kinetic_energy_percent": {"C": 62, "O": 26, "H": 12}}, {"branches": 4, "range_cm-1": [2296, 2382], "kinetic_energy_percent": {"H": 88}}, {"branches": 4, "range_cm-1": [3016, 3064], "kinetic_energy_percent": {"H": 90}}], "zero_point_energy_meV_per_atom": 151.0, "vibrational_free_energy_meV_per_atom": {"50 K": 151, "100 K": 149, "200 K": 140, "298 K": 127, "600 K": 63, "1000 K": -65}, "vibrational_entropy_J_per_K_mol_atoms": {"50 K": 2.1, "100 K": 5.4, "200 K": 10.9, "298 K": 15.1, "600 K": 25.5, "1000 K": 35.6}, "isochoric_heat_capacity_J_per_K_mol_atoms": {"50 K": 3.5, "100 K": 6.3, "200 K": 9.5, "298 K": 12.0, "600 K": 17.8, "1000 K": 21.4}, "isochoric_specific_heat_at_298_K_J_per_g_K": 0.695, "mean_on_site_force_constant_N_per_m": {"Rb": 35, "C": 836, "O": 454, "N": 680, "H": 194}, "rms_displacement_along_one_axis_at_298_K_Å": null, "rms_displacement_along_one_axis_at_0_K_Å": null, "rms_displacement_by_axis_at_298_K_Å": null}, "ground_state": {"method": "r²SCAN+rVV10", "program": "dft", "energy_above_hull_meV_per_atom": 175, "magnetic_order": "none"}, "notes_on_the_results": {"notes": ["The zone's boundary is listed only where a wave doubles the cell. The softest mode there has 36% of its kinetic energy on Rb, 29% on O, 18% on C and 16% on N.", "A mode at Γ or on the zone's boundary is too soft, beside the calculation's noise, to be sure of its frequency or that it's real, so the displacements are unsettled and may be far off, and the sums at 50 to 200 K are less sure than the rest.", "The remaining notes are on the crystal's structure and ground state.", "Its volume ends 6% smaller than in the measured structure from which it began."]}, "run_times": {"this_property": ["r²SCAN+rVV10 single point, 382 runs: from 12 s (56 atoms, 32 k-points) to 1.8 min (112 atoms, 16 k-points) on 16 vCPUs, summing to 4.7 h.", "r²SCAN DFPT permittivity and Born charges with their ground state (56 atoms, 16 k-points, further k-points of its own for the field's response): 60 s on 16 vCPUs (Intel Xeon).", "phonopy, phonon spectrum and thermal properties from given force constants (56 atoms): 20 s on 4 vCPUs (AMD EPYC).", "phonopy, phonon density of states from given force constants (56 atoms): 7 s on 4 vCPUs (AMD EPYC).", "phonopy, phonon dispersion from given force constants (56 atoms): 3 s on 4 vCPUs (AMD EPYC).", "Together these used 75 vCPU-hours."]}}